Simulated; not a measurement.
{"formula": "Sc6AlAs2", "space_group": "P-62m", "property": "orbital make-up of the electronic states", "method": {"name": "r²SCAN, with Löwdin's projections of the states", "program": "our DFT code", "known_error": "In our tests on 61 crystals, our DFT code and VASP agreed within 0.05 eV on a centre and 1 point on a share nine times in ten, but another choice of orbitals often changes a share by 10 to 60% of itself, and typically moves a centre by 0.1 eV, or by 0.3 for an early metal's d and 0.7 for a metal's p."}, "notes": ["Our DFT code projects the states on free atoms' orbitals, made orthogonal by Löwdin's method, and our own script averages over energy, so counts and shares are approximate.", "A shell's centre is the mean energy of the middle 80% of its filled states, over all its element's atoms, and its marks are the means around their 10% and 90% points. Its count includes its share of the bonds, so a formally empty shell has one too.", "Energies are from the Fermi level, and states are counted down to −17 eV. A shell may have gaps between its marks, so its centre is a mean and needn't be a level. Weight in a distant band can pull a mark far out, and the centre too.", "Densities of states are of both spins, and are converged to about 5%, except beside narrow peaks and in dips. Those at the Fermi level are averaged over about 0.1 eV, so beside a steep edge they take in its tail.", "The rest of the states lies in shells that aren't named, such as most elements' outer s, or in no orbital, as between the atoms. Most metals' empty p shells aren't projected on, so their neighbours' counts and shares take in part of that weight.", "The d shell of Sc is wide enough to take in part of the neighbours' states, so its weight in the filled states and at the Fermi level can be too high.", "The remaining notes are on the crystal's structure and ground state.", "r²SCAN can give a metal moments that are too large, or that the real one lacks, and can choose the wrong order."], "structure": {"cell": {"a": 7.292, "c": 4.111}, "sites": [["Sc", "3f", 0.4142, 0, 0], ["Sc", "3g", 0.7472, 0, 0.5], ["Al", "1a", 0, 0, 0], ["As", "2d", "1/3", "2/3", 0.5]], "relaxed_in": "r²SCAN", "starting_structure": "a calculated one from the Alexandria database"}, "values": {"filled_shells": {"Sc 3d": {"electrons_per_atom": 1.9, "centre_eV": -1.69, "lower_mark_eV": -4.7, "upper_mark_eV": -0.3}, "Al 3p": {"electrons_per_atom": 2.8, "centre_eV": -1.88, "lower_mark_eV": -3.7, "upper_mark_eV": -1.0}, "As 4s": {"electrons_per_atom": 1.6, "centre_eV": -11.64, "lower_mark_eV": -12.0, "upper_mark_eV": -10.6}, "As 4p": {"electrons_per_atom": 4.1, "centre_eV": -3.68, "lower_mark_eV": -4.8, "upper_mark_eV": -2.3}}, "states_at_the_fermi_level_per_eV_per_atom": 0.51, "mean_states_per_eV_per_atom_in_ranges_from_the_fermi_level": {"−1.5 to 0 eV": 0.64, "−0.3 to 0 eV": 0.44, "0 to 0.3 eV": 0.82, "0 to 1.5 eV": 0.9}, "shares_at_the_fermi_level_percent": {"Sc 3d": 82, "Al 3p": 3, "As 4p": 2, "the rest": 14}, "states_at_the_fermi_level_per_eV_per_atom_of_its_element": {"Sc 3d": 0.63, "Al 3p": 0.12, "As 4s": 0.002, "As 4p": 0.043}}, "ground_state": {"method": "r²SCAN", "program": "our DFT code", "energy_above_hull_meV_per_atom": 49, "magnetic_order": "ferromagnetic"}, "notes_on_the_results": {"notes": ["Within 1.5 eV of the Fermi level the density of states, per eV and atom and averaged over about 0.1 eV, is highest (1.37) at +0.85 eV. Within 1.5 eV of the Fermi level it is lowest (0.42) at −0.10 eV."]}, "run_times": {"this_property": ["Our DFT code, r²SCAN single point with density of states, 2 runs (9 atoms, 324 k-points, 1,936-point k-mesh for the density of states, spin-polarised): 44 to 53 s each on 16 vCPUs (AMD EPYC)."]}}